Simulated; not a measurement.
{"formula": "Mg3Sb2", "space_group": "P-3m1", "property": "refractive index and optical absorption", "method": {"name": "r²SCAN+rVV10 by independent particles, moved to HSE06's gap, without excitons, local fields, phonons or spin–orbit coupling", "program": "dft", "known_error": "In our tests on 54 crystals with direct gaps over 1.2 eV, it missed the refractive index measured below the gap by 3% on average, while Abbe numbers were about a quarter too high, and absorption near the edge was often only half the measured."}, "notes": ["If p, d or f levels of Sb form a band edge, spin–orbit coupling mixes them, which can brighten a weak or forbidden transition, though not one that parity forbids.", "The remaining notes are on the crystal's structure and ground state.", "A real form can lie above another if it is made at high pressure or temperature. DFT can also misrank two forms, as r²SCAN puts rutile above anatase, and hcp Co above bcc.", "Without spin–orbit coupling, a narrow gap in r²SCAN+rVV10 of a compound of Sb, Te, Hg or Tl can be too wide as well as too narrow.", "With spin–orbit coupling a gap in r²SCAN+rVV10 is usually too narrow, so it needn't be nearer the real one than the gap without."], "caution": "Some of these results are doubtful; see the notes after them.", "values": {"refractive_index_at_long_wavelengths": 3.4, "electronic_permittivity": 11.6, "refractive_index_at_589_nm": 4.4, "refractive_index_at_589_nm_by_polarisation": {"across c": 4.15, "along c": 4.86}, "birefringence_at_long_wavelengths": 0.196, "birefringence_at_589_nm": 0.712, "abbe_number": null, "onset_of_direct_absorption_at_1_per_μm_eV": 1.93, "onset_above_band_gap_eV": 1.3, "onset_of_direct_absorption_at_10_per_μm_eV": 2.11, "direct_absorption_at_589_nm_per_μm": 9.9, "efficiency_of_an_ideal_solar_cell_0.5_μm_thick_by_direct_absorption_percent": 4.9}, "structure": {"cell": {"a": 4.554, "c": 7.216}, "sites": [["Mg", "1a", 0, 0, 0], ["Mg", "2d", "1/3", "2/3", 0.3666], ["Sb", "2d", "1/3", "2/3", 0.7721]], "relaxed_in": "r²SCAN+rVV10", "starting_structure": "a measured one from the Crystallography Open Database"}, "ground_state": {"method": "r²SCAN+rVV10", "program": "dft", "energy_above_hull_meV_per_atom": 7, "magnetic_order": "none"}, "notes_on_the_results": {"notes": ["Every transition is moved up by 0.07 eV, which makes the least direct gap 1.82 eV, as in HSE06. The band gap in HSE06 is 0.62 eV, and without phonons nothing is absorbed between the two.", "The transition across r²SCAN+rVV10's least direct gap, at M, is forbidden or nearly so: its Kane energy 2|p|²/m is under 0.01 eV. The first transition at that point whose mean Kane energy is 1 eV or more lies 1.45 eV higher.", "The polarisations' onsets lie close together: their spread, from where one reaches 1 per μm to where all do, is 0.01 eV.", "Up to 9 eV, the mean ε₂, smoothed, has a peak of 28 at 3.4 eV.", "Light of 589 nm lies above the direct gap, so the index there is the real part of a complex one, which we haven't tested and which can change fast with the wavelength. The mean index rises by 0.3642 from 656 to 486 nm, for an Abbe number of 9.3, which doesn't count, since the crystal absorbs at or near those wavelengths.", "Sunlight (AM1.5G) offers 61.5 mA/cm² above the band gap of 0.62 eV, of which a film 500 nm thick on a mirror, with no reflection at its front, absorbs 16.6. With only the radiative loss of a perfect absorber with that gap, a film's efficiency would be 4.9%. That counts only direct absorption. With so indirect a gap a real film also absorbs with a phonon's help, as silicon does, and could be far more efficient.", "Spin–orbit coupling, which is left out, narrows the least direct gap by 0.12 eV, and may move the onsets by as much.", "The onsets share the error of HSE06's gap. In our tests on 27 semiconductors to which it gave under 1 eV, HSE06 missed the measured gap by 0.2 eV on average.", "The remaining notes are on the crystal's structure and ground state.", "The crystal lies 7 meV per atom above another structure of this formula, one from the Materials Project in space group Ia-3."]}, "run_times": {"this_property": ["HSE06 single point with band energies (5 atoms, 144 k-points, bands at 2 k-points): 30 s on 16 vCPUs (AMD EPYC).", "r²SCAN+rVV10 single point with independent-particle optics, 2 runs (5 atoms, 288 k-points): 10 s (1 k-point for the optics, 10 empty bands) and 1.7 min (25 empty bands) on 4 vCPUs (Intel Xeon).", "Together these used 15 vCPU-minutes."]}}